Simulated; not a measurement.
{"formula": "TiTaFeIr", "space_group": "F-43m", "property": "orbital make-up of the electronic states", "method": {"name": "r²SCAN, with Löwdin's projections of the states", "program": "our DFT code", "known_error": "In our tests on 61 crystals, our DFT code and VASP agreed within 0.05 eV on a centre and 1 point on a share nine times in ten, but another choice of orbitals often changes a share by 10 to 60% of itself, and typically moves a centre by 0.1 eV, or by 0.3 for an early metal's d and 0.7 for a metal's p."}, "notes": ["Our DFT code projects the states on free atoms' orbitals, made orthogonal by Löwdin's method, and our own script averages over energy, so counts and shares are approximate.", "A shell's centre is the mean energy of the middle 80% of its filled states, over all its element's atoms, and its marks are the means around their 10% and 90% points. Its count includes its share of the bonds, so a formally empty shell has one too.", "Energies are from the Fermi level, and states are counted down to −12 eV, or −17 for Ti 3d and Ta 5d. A shell may have gaps between its marks, so its centre is a mean and needn't be a level. Weight in a distant band can pull a mark far out, and the centre too.", "Densities of states are of both spins, and are converged to about 5%, except beside narrow peaks and in dips. Those at the Fermi level are averaged over about 0.1 eV, so beside a steep edge they take in its tail.", "The rest of the states lies in shells that aren't named, such as most elements' outer s, or in no orbital, as between the atoms. Most metals' empty p shells aren't projected on, so their neighbours' counts and shares take in part of that weight.", "These states are calculated without spin–orbit coupling, which would split Ir 5d and Ta 5d.", "The remaining notes are on the crystal's structure and ground state.", "r²SCAN puts the magnetic metals Cr, Fe and Co too low in energy beside many of their compounds, so one that has been made can seem unstable, most of all where that element is among its competing phases.", "r²SCAN can give a metal moments that are too large, or that the real one lacks, and can choose the wrong order."], "values": {"filled_shells": {"Ti 3d": {"electrons_per_atom": 2.8, "centre_eV": -2.66, "lower_mark_eV": -5.3, "upper_mark_eV": -0.6}, "Ta 5d": {"electrons_per_atom": 4.0, "centre_eV": -3.32, "lower_mark_eV": -5.5, "upper_mark_eV": -0.8}, "Fe 3d": {"electrons_per_atom": 6.9, "centre_eV": -2.21, "lower_mark_eV": -4.2, "upper_mark_eV": -0.9}, "Ir 5d": {"electrons_per_atom": 7.8, "centre_eV": -4.35, "lower_mark_eV": -5.5, "upper_mark_eV": -2.3}}, "states_at_the_fermi_level_per_eV_per_atom": 0.59, "mean_states_per_eV_per_atom_in_ranges_from_the_fermi_level": {"−1.5 to 0 eV": 0.78, "−0.3 to 0 eV": 0.51, "0 to 0.3 eV": 0.76, "0 to 1.5 eV": 1.23}, "shares_at_the_fermi_level_percent": {"Ti 3d": 29, "Ta 5d": 27, "Fe 3d": 16, "Ir 5d": 14, "the rest": 14}, "states_at_the_fermi_level_per_eV_per_atom_of_its_element": {"Ti 3d": 0.68, "Ta 5d": 0.64, "Fe 3d": 0.37, "Ir 5d": 0.33}}, "structure": {"cell": {"a": 6.199}, "sites": [["Ti", "4a", 0, 0, 0], ["Ta", "4b", 0.5, 0.5, 0.5], ["Fe", "4c", 0.25, 0.25, 0.25], ["Ir", "4d", 0.75, 0.75, 0.75]], "relaxed_in": "r²SCAN", "starting_structure": "a calculated one from the Alexandria database"}, "ground_state": {"method": "r²SCAN", "program": "our DFT code", "energy_above_hull_meV_per_atom": 75, "magnetic_order": "ferromagnetic"}, "notes_on_the_results": {"notes": ["Within 1.5 eV of the Fermi level the density of states, per eV and atom and averaged over about 0.1 eV, is highest (1.93) at +1.05 eV. It stays above half of that from +0.38 to +1.33 eV. Within 1.5 eV of the Fermi level it is lowest (0.41) at −0.55 eV."]}, "run_times": {"this_property": ["Our DFT code, r²SCAN single point with density of states (4 atoms, 10×10×10 k-mesh, 18×18×18 k-mesh for the density of states, spin-polarised): 84 s on 4 vCPUs (Intel Xeon)."]}}